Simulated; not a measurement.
{"formula": "CH5NTeZn", "space_group": "Pbca", "property": "refractive index and optical absorption", "method": {"name": "r²SCAN+rVV10 by independent particles, moved to HSE06's gap, without excitons, local fields, phonons or spin–orbit coupling", "program": "dft", "known_error": "In our tests on 54 crystals with direct gaps over 1.2 eV, it missed the refractive index measured below the gap by 3% on average, while Abbe numbers were about a quarter too high, and absorption near the edge was often only half the measured."}, "notes": ["Local fields would lower the index and the absorption most for light polarised perpendicular to its layers. In our tests on four layered semiconductors, that index less the one within the layers was 0.2 to 0.6 too high, so a large birefringence may be half the real one, and a small one many times too small or of the wrong sign. If p, d or f levels of Te form a band edge, spin–orbit coupling mixes them, which can shrink the spread between polarisations.", "The onsets share the error of HSE06's gap. In our tests on 150 semiconductors to which it gave 1 to 4 eV, HSE06 missed the measured gap by 0.3 eV on average, and was up to about 1 eV too narrow in ionic ones.", "Coordinates of k are in the reciprocal axes of the conventional cell.", "The remaining notes are on the crystal's structure and ground state.", "The gap in r²SCAN+rVV10 is typically 20 to 30% too narrow, by our tests.", "With spin–orbit coupling a gap in r²SCAN+rVV10 is usually too narrow, so it needn't be nearer the real one than the gap without."], "caution": "Some of these results are doubtful; see the notes after them.", "structure": {"cell": {"a": 6.923, "b": 17.571, "c": 7.19}, "sites": [["N", "8c", 0.1223, 0.1164, 0.0742], ["H", "8c", -0.0188, 0.1148, 0.0323], ["H", "8c", 0.1433, 0.5428, 0.1186], ["H", "8c", 0.1284, -0.0005, 0.1594], ["H", "8c", 0.1199, 0.1365, 0.2079], ["H", "8c", 0.2084, 0.0184, 0.9294], ["Zn", "8c", 0.2478, 0.7006, 0.9123], ["C", "8c", 0.2071, 0.0398, 0.0715], ["Te", "8c", 0.1257, 0.174, 0.5717]], "relaxed_in": "r²SCAN+rVV10", "starting_structure": "a measured one from the Crystallography Open Database"}, "values": {"refractive_index_at_long_wavelengths": 2.1, "electronic_permittivity": 4.43, "refractive_index_at_589_nm": 2.2, "refractive_index_at_589_nm_by_polarisation": {"along a": 2.28, "along b": 2.09, "along c": 2.24}, "birefringence_at_long_wavelengths": 0.153, "birefringence_at_589_nm": 0.194, "abbe_number": 15, "onset_of_direct_absorption_at_1_per_μm_eV": 3.89, "onset_above_band_gap_eV": 0.01, "onset_of_direct_absorption_at_10_per_μm_eV": 4.25, "direct_absorption_at_589_nm_per_μm": 0, "efficiency_of_an_ideal_solar_cell_0.5_μm_thick_by_direct_absorption_percent": 0.1}, "ground_state": {"method": "r²SCAN+rVV10", "program": "dft", "energy_above_hull_meV_per_atom": 36, "magnetic_order": "none"}, "notes_on_the_results": {"notes": ["Every transition is moved up by 0.56 eV, which makes the least direct gap 3.89 eV, as in HSE06. That is also its band gap, to within 0.02 eV.", "The transition across r²SCAN+rVV10's least direct gap, at a point near k = (0, 0.39, 0), is allowed: its Kane energy 2|p|²/m is 3.36 eV, as a mean over polarisations (10 along a, 0.03 along b and 0.00 along c). Several states lie at each end, and the Kane energy is summed over those at one end. Another strong transition lies only 0.05 eV higher, and isn't counted.", "Some polarisation reaches 1 per μm at 3.89 eV, and at 4.26 eV all of them do, a spread of 0.37 eV. By axis, it is first reached at 3.89 eV along a, 4.26 eV along b and 3.89 eV along c.", "Up to 11 eV, the mean ε₂, smoothed by 0.1 eV, has peaks of 9.0 at 5.4 eV and 7.0 at 6.6 eV.", "Spin–orbit coupling, which is left out, narrows the least direct gap by 0.23 eV, and may move the onsets by as much.", "The remaining notes are on the crystal's structure and ground state.", "The crystal's relaxation moved far from the starting structure.", "Its volume ends 7% smaller and its cell's b ends 7% shorter than in the measured structure from which it began. The calculation leaves out thermal and zero-point expansion.", "The ground state's band edges weren't searched for again with spin–orbit coupling, so its gap with that may be too wide."]}, "run_times": {"this_property": ["HSE06 single point with band energies (72 atoms, 8 k-points, bands at 6 k-points): 49 s on 32 vCPUs (AMD EPYC).", "r²SCAN+rVV10 single point with independent-particle optics (72 atoms, 18 k-points, 364 bands, k·p interpolation between the k-points): 49 s on 16 vCPUs (AMD EPYC).", "r²SCAN+rVV10 single point with independent-particle optics (72 atoms, 18 k-points, 1 k-point for the optics, 107 empty bands): 48 s on 16 vCPUs (AMD EPYC).", "Together these used 52 vCPU-minutes."]}}